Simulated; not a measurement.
{"formula": "RbMnRhAs2", "space_group": "I-4m2", "property": "magnetic ground state among collinear orders", "method": {"name": "r²SCAN", "program": "dft", "known_error": "On metals of V to Ni other than oxides and halides in our tests, it told rightly whether a magnet has a net moment or is an antiferromagnet in 82 of 96, made strong magnets' net moments 14% too large on average, and gave moments to 13 of 22 that have no magnetic order. Its competing phases and elements may have used any of our builds. Put on one zero, their energies agreed within 0.13 meV per atom in nine of ten, but about one magnetic run in fifty ended in another state."}, "notes": ["The moments are spins alone, and a site's is that within a sphere whose radius is about 0.4 of its atom's shortest bond.", "Plain r²SCAN's moments in the antiferromagnetic metals that we tested were about right where the measured ones are large, but 1 to 2 μB too high where those are about 2 μB or less. Plain r²SCAN also gives moments, small or large, to many metals that have no magnetic order."], "caution": "Some of these results are doubtful; see the notes after them.", "structure": {"cell": {"a": 3.949, "c": 14.597}, "sites": [["Rb", "2a", 0, 0, 0], ["Mn", "2c", 0, 0.5, 0.25], ["Rh", "2d", 0, 0.5, 0.75], ["As", "4e", 0, 0, 0.349]], "relaxed_in": "r²SCAN", "starting_structure": "a calculated one from the Open Quantum Materials Database"}, "values": {"magnetic_order": "antiferromagnetic", "kind_of_order_is_decided_in_this_method": true, "net_moment_μB_per_formula_unit": 0.0, "site_moments_μB": {"Mn": [3.09, -3.09], "Rh": [0.49, -0.49], "As": [0.17, -0.17]}, "list_of_orders": [{"order": "the ground state's order (spins opposed in none of the Mn–Mn pairs at 3.95 Å and all at 7.81 Å)", "energy_meV_per_magnetic_atom": -0.2}, {"order": "parallel spins", "energy_meV_per_magnetic_atom": 0}, {"order": "spins opposed in none of the Mn–Mn pairs at 3.95 Å and half at 7.81 Å", "energy_meV_per_magnetic_atom": 0.1}, {"order": "spins opposed in 1/4 of the Mn–Mn pairs at 3.95 Å and 3/4 at 7.81 Å", "energy_meV_per_magnetic_atom": 32}, {"order": "spins opposed in all of the Mn–Mn pairs at 3.95 Å and half at 7.81 Å", "energy_meV_per_magnetic_atom": 202}]}, "ground_state": {"method": "r²SCAN", "program": "dft", "energy_above_hull_meV_per_atom": 83}, "notes_on_the_results": {"notes": ["By their coarse meshes of k-points, the list's energies can be several meV off.", "Spins are parallel out to 5.59 Å, and opposed in all of the Mn–Mn pairs at 7.81 Å and in none at 7.90 Å. The spins form alternating (001) layers, 7.3 Å apart.", "This is the lowest state found from seven collinear starts. The list's distances and energies, per Mn, are from rougher runs with fewer k-points, on the structure relaxed from parallel spins. With the full k-points, and relaxed only where that promised a gain, this state lies 4.6 meV per Mn below parallel spins. Relaxing this order promised next to no gain, so its structure is the one to which the parallel start relaxed. The list leaves out further states, from +111 up."]}}